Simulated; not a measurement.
{"formula": "LuOs2", "space_group": "P6_3/mmc", "property": "relaxed structure and formation energy", "method": {"name": "r²SCAN", "program": "our DFT code", "known_error": "On alloys and other crystals with few anions or none in our tests, it missed measured formation enthalpies by 0.05 eV per atom and volumes by 1.5% on average. Its competing phases and elements may have used any of our builds. Put on one zero, their energies agreed within 0.13 meV per atom in nine of ten, but about one magnetic run in fifty ended in another state."}, "notes": ["A learned potential took the relaxation's first steps, and DFT finished it. No distortion of lower symmetry was looked for, except any that an order of spins or orbitals brings, so the crystal may be unstable against one.", "The values with spin–orbit coupling rest on a further run, with no atom moved. All the others leave it out. In our tests on six compounds, our DFT code and VASP differed by 0.01 eV per atom on average in the coupling's effect on the formation energy.", "The hull is built from a list of measured and predicted phases of these elements, in the same method. Most of those were relaxed by a learned potential and then loosely by DFT, which in a few left the potential's cell as it was.", "In our tests the cohesive energies of 22 transition metals missed by 0.4 eV per atom on average, and a compound carries its elements' errors in proportion.", "The states at the Fermi level are averaged over about 0.1 eV.", "A label such as Os1 counts that element's sites, in the structure's order.", "The formation energy is relative to hcp Lu (ferromagnetic in r²SCAN, unlike the real metal; the moments lower that metal by about 25 meV per Lu atom) and hcp Os."], "structure": {"cell": {"a": 5.25, "c": 8.688}, "sites": [["Lu", "4f", "1/3", "2/3", 0.0659], ["Os", "2a", 0, 0, 0], ["Os", "6h", 0.8271, 0.6542, 0.25]], "relaxed_in": "r²SCAN", "before_relaxation": {"source": "a calculated one from the Materials Project", "space_group": "P6_3/mmc", "cell": {"a": 5.235, "c": 8.761}, "sites": [["Lu", "4f", "1/3", "2/3", 0.0663], ["Os", "2a", 0, 0, 0], ["Os", "6h", 0.8278, 0.6556, 0.25]]}}, "values": {"formation_energy_eV_per_atom": -0.407, "energy_above_hull_meV_per_atom": 0, "cohesive_energy_eV_per_atom": 7.26, "band_gap_eV": 0.0, "states_at_fermi_level_per_eV_per_atom": 0.96, "unenhanced_sommerfeld_coefficient_mJ_per_K2_per_mol_of_atoms": 2.26, "density_g_per_cm3": 17.79, "volume_Å3_per_atom": 17.28, "magnetic_order": "none", "formation_energy_with_spin_orbit_eV_per_atom": -0.446, "band_gap_with_spin_orbit_eV": 0.0, "states_at_fermi_level_with_spin_orbit_per_eV_per_atom": 0.95, "dimensions_of_bonding": 3, "is_polar": false, "nearest_neighbours_Å": {"Os–Os": 2.53, "Lu–Os": 3.07}, "neighbours": {"Lu": "12 Os (6 at 3.07, 3 at 3.08 and 3 at 3.11 Å) and 4 Lu (1 at 3.20 and 3 at 3.24 Å)", "Os1": "6 Os at 2.68 Å and 6 Lu at 3.08 Å [icosahedron]", "Os2": "6 Os (2 at 2.53, 2 at 2.68 and 2 at 2.72 Å) and 6 Lu (4 at 3.07 and 2 at 3.11 Å) [icosahedron]"}, "lowest_mixture_of_other_formulas": [{"formula": "Lu2Os", "space_group": "I4/mmm", "share_of_atoms": 0.5, "formation_energy_eV_per_atom": -0.347, "structure_is_from": "Alexandria"}, {"formula": "Os", "share_of_atoms": 0.5}], "energy_above_that_mixture_meV_per_atom": -234}, "measured": ["The measured Debye temperature is 270 K, from the heat capacity's T³ term, on a polycrystal (Górnicka et al., Scientific Reports, 2023).", "The measured electron–phonon coupling is 0.59, by McMillan's formula from the critical temperature, on a polycrystal (Górnicka et al., Scientific Reports, 2023).", "The measured superconducting critical temperature is 3.47 K, from the heat capacity's jump, on a polycrystal (Górnicka et al., Scientific Reports, 2023).", "The measured Sommerfeld coefficient is 14.5 mJ/K² per mole of formula units, from the heat capacity, on a polycrystal (Górnicka et al., Scientific Reports, 2023).", "Measured: Sommerfeld coefficient 4.83 mJ/(K² mol of atoms) (from the heat capacity, on a polycrystal)."], "notes_on_the_results": {"notes": ["Learned potentials relaxed some other structures of this formula and put them higher, and DFT didn't calculate them. The nearest is in space group Fd-3m, and is estimated to lie about 65 meV per atom higher.", "The relaxed crystal is itself among the listed phases, one from the Materials Project, and the Materials Project or the COD lists a sample in its space group.", "No lower state came from starting with parallel or opposed spins."]}, "run_times": {"relaxation_and_ground_state": ["Our DFT code, r²SCAN single point, 15 runs (12 atoms): from 10 s (196 k-points, light settings) to 39 s (196 k-points, spin-polarised, light settings) on 4 vCPUs (AMD EPYC), summing to 6.1 min.", "Our DFT code, r²SCAN single point, 4 runs (spin-polarised, light settings): from 20 s (24 atoms, 96 k-points) to 31 s (12 atoms, 196 k-points) on 16 vCPUs (AMD EPYC), summing to 95 s.", "Our DFT code, r²SCAN relaxation, 2 runs (12 atoms): 10 s (245 k-points, 6 steps) and 16 s (600 k-points, 5 steps) on 16 vCPUs (AMD EPYC).", "Our DFT code, r²SCAN single point with band energies (12 atoms, 320 k-points, bands at 125 k-points): 15 s on 16 vCPUs (AMD EPYC).", "Our DFT code, r²SCAN single point with density of states (12 atoms, 144 k-points, 1,152-point k-mesh for the density of states): 19 s on 4 vCPUs (AMD EPYC).", "Our DFT code, r²SCAN+SOC single point with density of states (12 atoms, 144 k-points, 1,152-point k-mesh for the density of states): 33 s on 16 vCPUs (AMD EPYC).", "Together these used 71 vCPU-minutes."]}}